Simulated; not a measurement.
{"formula": "Ba2ZrF8", "space_group": "Pnma", "property": "spin–orbit splittings at the band edges", "method": {"name": "r²SCAN with spin–orbit coupling", "program": "dft", "known_error": "In our tests on 11 semiconductors with no atom heavier than tellurium, r²SCAN's split-off energies were typically 5% under the measured ones (in Carrier and Wei, arXiv:cond-mat/0403409), while its gaps are usually too narrow, and its spin splittings have had only one test against measurement (Sakano et al., arXiv:1205.3005)."}, "notes": ["The bands, and so the gap, were made self-consistent with spin–orbit coupling, with no atom moved.", "The crystal has an inversion, which with time reversal keeps every level twofold, so no band's spins are split.", "Coordinates of k are in the reciprocal axes of the conventional cell.", "The remaining notes are on the crystal's structure and ground state.", "The gap of a halide in r²SCAN is typically 25 to 35% too narrow, by our tests."], "values": {"r²SCAN_gap_without_the_coupling_eV": 6.91, "r²SCAN_gap_with_the_coupling_eV": 6.9, "valence_top_at": "near k = (0, 0, 0.33)", "conduction_bottom_at": "Γ", "valence_spin_splitting_meV": 0, "valence_spin_splitting_coefficient_α_eV_Å": 0, "conduction_spin_splitting_meV": 0, "conduction_spin_splitting_coefficient_α_eV_Å": 0}, "structure": {"cell": {"a": 9.696, "b": 5.609, "c": 11.921}, "sites": [["Ba", "4c", 0.0547, 0.25, 0.1604], ["Ba", "4c", 0.1389, 0.25, 0.5585], ["Zr", "4c", 0.2574, 0.25, 0.8586], ["F", "4c", 0.3524, 0.25, 0.0254], ["F", "4c", 0.3649, 0.25, 0.692], ["F", "8d", 0.0923, 0.0115, 0.363], ["F", "8d", 0.1428, 0.0153, 0.9621], ["F", "8d", 0.1575, 0.0103, 0.7539]], "relaxed_in": "r²SCAN", "starting_structure": "a calculated one from the Materials Project"}, "ground_state": {"method": "r²SCAN", "program": "dft", "energy_above_hull_meV_per_atom": 0, "magnetic_order": "none"}, "notes_on_the_results": {"notes": ["Without the coupling, neither edge is a threefold level that lies clear of the other bands, so no split-off energy is given."]}, "run_times": {"this_property": ["r²SCAN+SOC single point with band energies (44 atoms, 16 k-points, with a search for the band edges over many further k-points): 60 s on 16 vCPUs (AMD EPYC)."]}}